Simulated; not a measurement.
{"formula": "MoOI2", "space_group": "C2/m", "property": "band gap", "method": {"name": "HSE06, without phonons or spin–orbit coupling", "program": "dft", "known_error": "In our tests HSE06 left no gap in two magnets that are measured to have one of about 1 eV or more."}, "notes": ["The calculation keeps the crystal's symmetry, so it could miss a gap that needs orbitals or charges to order, or atoms to pair.", "Spin–orbit coupling, which is left out, can open a gap in a partly filled 4d or 5d shell.", "An atomic sphere holds only a third to three quarters of a 4d or 5d ion's spin.", "The remaining notes are on the crystal's structure and ground state.", "r²SCAN+U+rVV10 can choose the wrong magnetic order, or give one to a crystal that really has none."], "caution": "The crystal's structure or ground state is in some doubt; see the notes after the results.", "values": {"band_gap_eV": 0.0, "sizes_of_the_largest_moments_within_atomic_spheres_μB": {"Mo": 1.03, "O": 0.1}}, "structure": {"cell": {"a": 14.573, "b": 3.841, "c": 8.025, "beta": 106}, "sites": [["Mo", "4i", 0.0003, 0, 0.2538], ["O", "4i", 0.4996, 0, 0.7459], ["I", "4i", 0.1405, 0, 0.0696], ["I", "4i", 0.1443, 0, 0.5729]], "relaxed_in": "r²SCAN+U+rVV10 (U = 2.7 eV on Mo)", "starting_structure": "a calculated one from the Open Quantum Materials Database"}, "ground_state": {"method": "r²SCAN+U+rVV10", "program": "dft", "energy_above_hull_meV_per_atom": 163, "band_gap_eV": 0.0, "band_gap_with_spin_orbit_eV": 0.0, "magnetic_order": "antiferromagnetic"}, "notes_on_the_results": {"notes": ["The remaining notes are on the crystal's structure and ground state.", "A U works against bonds between atoms of Mo or W, and favours moments in their place. In this crystal, atoms of Mo or W have moments, and their polyhedra share edges or faces. Not all such neighbours really bond. But if these do, their moments, their couplings and the gap may be false, and a form with shorter bonds may be more stable. An oxide may also seem much more stable than it is: of 36 with such moments, the U lowered the energy above the hull in 28, and by over 100 meV per atom in 11.", "The crystal comes out as a metal with its U, which suits insulators: a U favours moments, and an order of charges or orbitals that would open a gap can be missed."]}, "run_times": {"this_property": ["HSE06 single point with band energies (16 atoms, 40 k-points, bands at 7 k-points, spin-polarised): 97 s on 32 vCPUs (Intel Xeon).", "PBEsol+U single point, 2 runs (16 atoms, 12 k-points, spin-polarised): 16 s each on 4 vCPUs (Intel Xeon).", "PBEsol+U search for the lowest filling of the orbitals (16 atoms, 12 k-points, spin-polarised, light settings): 15 s on 4 vCPUs (Intel Xeon).", "HSE06 single point (16 atoms, 40 k-points, spin-polarised): 58 s on 32 vCPUs (Intel Xeon).", "Together these used 86 vCPU-minutes."]}}